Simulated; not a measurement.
{"formula": "C5H3Br2N", "space_group": "Pnma", "property": "Bader charges", "method": {"name": "r²SCAN+rVV10, with Bader's analysis of the density", "program": "our DFT code", "known_error": "In our tests on over 100 crystals, our DFT code's and VASP's mean charges of an element differed by 0.01 e in the median, and by about 0.3 e at most, in perchlorates, where our DFT code's match a calculation with all the electrons."}, "notes": ["Sites are numbered by element in the order of the structure's list, and are given only where an element's atoms differ by 0.05 e or more.", "A Bader charge is not an oxidation state: in a salt it's usually smaller, and in an alloy it also counts how the atoms share the space.", "Our own script averages the atoms' charges, and gives any maximum of the density on a bond between two like atoms of a non-metal or metalloid to those atoms.", "The remaining notes are on the crystal's structure and ground state.", "In a crystal of molecules, the gap in r²SCAN+rVV10 was typically 35 to 45% narrower than by G₀W₀ in our tests."], "structure": {"cell": {"a": 6.053, "b": 6.413, "c": 15.757}, "sites": [["C", "4c", 0.0617, 0.25, 0.0064], ["C", "4c", 0.1726, 0.25, 0.9293], ["C", "4c", 0.1861, 0.25, 0.0803], ["C", "4c", 0.4016, 0.25, 0.9272], ["C", "4c", 0.414, 0.25, 0.0713], ["H", "4c", 0.1073, 0.25, 0.1419], ["H", "4c", 0.3823, 0.25, 0.4914], ["H", "4c", 0.493, 0.25, 0.868], ["N", "4c", 0.0202, 0.25, 0.5013], ["Br", "4c", 0.0089, 0.25, 0.8269], ["Br", "4c", 0.0936, 0.25, 0.3286]], "relaxed_in": "r²SCAN+rVV10", "starting_structure": "a measured one from the Crystallography Open Database"}, "values": {"mean_charges_e": {"C": 0.22, "H": 0.12, "N": -1.3, "Br": -0.08}, "charges_of_unlike_sites_e": {"C1": 0.0, "C2": -0.1, "C3": 0.04, "C4": 0.61, "C5": 0.57, "H1": 0.1, "H2": 0.16, "H3": 0.09}, "mean_basin_volumes_Å3": {"C": 9.8, "H": 5.8, "N": 14.6, "Br": 35.9}}, "ground_state": {"method": "r²SCAN+rVV10", "program": "our DFT code", "energy_above_hull_meV_per_atom": 321, "magnetic_order": "none"}, "run_times": {"this_property": ["Our DFT code, r²SCAN+rVV10 single point with Bader charges (44 atoms, 60 k-points): 21 s on 16 vCPUs (AMD EPYC)."]}}